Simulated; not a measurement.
{"film": "amorphous In–Ga–Zn oxide (In:Ga:Zn = 1:1:4)", "defect": "one added H", "method": "Plane-wave PAW DFT in VASP 6.6.1, with the potentials In_d, Ga_d_GW, Zn, O and H, at 450 eV, in a periodic amorphous cell of about 72 metal atoms, made self-consistent at the one k-point (¼, ¼, ¼). Each run begins with a rough one in PBEsol, which in a charged cell gives a BRMIX warning, as it starts from neutral atoms. Every run is a single point at a structure that r²SCAN relaxed in our DFT code, in a cell that a learned potential had quenched. A defect's structure is a minimum from a search about one site. It needn't be the lowest there, nor its charge the stable one. The cell has one defect for about 100 O, and a uniform background cancels any charge. Its O are matched to the perfect film's by the least movement, which also names any vacant site, and a distance from the defect is from the nearest of that site and its H. r²SCAN and LAK are meta-GGAs, and HSE06 is a screened hybrid. A quadrupole coupling, as NMR sees it, is C_Q = eQV_zz/h, where V_zz is the largest principal value in size of the electric field gradient at the nucleus, with the atoms at rest and no spin. η is that tensor's asymmetry, from 0 to 1, and near 1 the sign of C_Q means little. Q is 2.85783 for ²H, −25.58 for ¹⁷O, 772 for ¹¹⁵In, 107 for ⁷¹Ga and 122 for ⁶⁷Zn, in mb (Pyykkö, Mol. Phys. 116, 1328, 2018), the last good to 8%. The cores are frozen, so their polarisation is left out. The atoms described are any H, any hydroxyl's O, the nearest metal to any H on metal and, where electrons are trapped, the nearby metal or pair of metals whose spheres gain most s electrons in r²SCAN. Beside an H, those must also match the metals that hold the electrons in our DFT code. If that leaves no O or no metal, the most changed one is added, which is that within 4 Å whose 1s level the defect moves most, up or down. In, Ga and Zn count as bonded to O within 2.65, 2.35 and 2.5 Å, and to H within 2.45, 2.2 and 2.25, and H to O within 1.3.", "film's_making": "The film is modelled by 6 cubic, periodic and stoichiometric cells of 156 atoms, with no surface and no hydrogen of their own. A learned potential cooled each from a melt, at 10 K/ps from 1,900 to 700 K, at no pressure. 2 more of this film's cells were dropped for beginning to crystallise. r²SCAN relaxed the cells to zero pressure, though a cube keeps a shear stress of about 1 GPa, and aged them: it put a vacancy (neutral, and +2) or a proton at each O, or a hydride beside each metal atom, relaxed, undid that and relaxed again, and kept any form that was over 0.04 eV lower with no O–O or metal–metal bond. A wider search can still find lower ones. A sputtered or ALD film isn't made so, and its structure may differ.", "known_errors": "Against PySCF's r²SCAN with all electrons in 11 small molecules, the gradients at In, Ga and Zn were on average 10 to 12% too small with the usual potentials, and 2 to 4% with semicore ones, which free the next s and p shells. With either they were about 4% too small at O, and 3% too large at H. In four cells of amorphous InGaZnO₄, semicore potentials raised In's by 10%, Ga's by 9% and Zn's by 4%. No value here is corrected for that. In five defects' cells with the usual potentials, a cutoff of 600 eV or four k-points moved an element's in r²SCAN by under 1% on average. No larger cell was tried, and no second code has repeated a film.", "lab_check": "Against seven measured couplings of Zn, Ga and O in crystalline oxides and hydroxides, r²SCAN's median miss was 20%, which misses our bar of 15%, LAK's 20% and HSE06's 18%. r²SCAN's were 20 to 26% too small at three Ga, 43% at the one Zn, and up to 17% too large at three O. With semicore potentials, which we tried afterwards, its median miss was 18%. We found none at In or H, or in a film.", "series": "Quadrupole couplings: added H atoms in amorphous In–Ga–Zn oxide (In:Ga:Zn = 1:1:4)", "cell": {"name": "cell 5, site 97", "atoms_with_no_defect": "In12 Ga12 Zn48 O84", "side_Å": 12.55, "film's_density_g/cm³": 5.7}, "charge": "−1", "hydrogen_is": "H on metal", "atoms_within_4_Å_of_the_defect_or_described_below,_by_their_numbers_in_this_cell,_xyz_in_Å": "H 156: 0.00 0.00 0.00; Zn 54: -1.49 -0.08 0.69; Zn 71: 1.12 1.26 0.29; O 104: -1.83 -1.81 -0.18; O 83: 2.38 0.39 -1.07; O 97: 0.06 2.59 -0.74; In 10: 2.21 -1.77 -0.65; O 128: 1.80 0.93 2.09; In 8: -1.20 -1.56 -2.16; O 80: -0.86 -0.85 2.75; O 149: -0.73 0.50 -2.88; Zn 49: 1.28 0.23 -2.72; Zn 41: -1.48 2.02 -1.79; O 112: 0.98 -1.74 -2.37; O 140: -2.84 1.01 -0.76; O 138: 2.16 -1.72 1.48; O 119: -2.26 1.35 1.84; Zn 37: 1.10 -0.77 3.05; Zn 24: -1.31 -3.69 0.21; Ga 23: -1.84 0.53 3.48; O 86: 1.47 -3.69 -0.27; Zn 66: 3.46 -0.35 1.98", "about_this_form": ["This form came from a search for H on metal, which usually isn't the lowest at this charge: in r²SCAN a hydroxyl beside a metal–metal bond is often lower."], "nuclei": [{"nucleus": "²H of atom 156", "is": "an H on metal", "neighbours_(and_how_many_O_each_metal_has)": "Zn at 1.64 Å (4 O), Zn at 1.71 Å (3 O); nearest O at 2.58 and 2.64 Å", "C_Q_MHz": {"r²SCAN": 0.061, "LAK": 0.063, "HSE06": 0.063}, "η": {"r²SCAN": 0.48, "LAK": 0.47, "HSE06": 0.48}}, {"nucleus": "¹⁷O of atom 80", "is": "the most changed O within 4 Å", "neighbours_(and_how_many_O_each_metal_has)": "Ga at 1.84 Å (4 O), Zn at 1.95 Å (4 O), Zn at 1.98 Å (5 O), Zn at 2.29 Å (4 O)", "from_the_defect_Å": 3.01, "in_the_perfect_film": "Ga at 1.83 Å (4 O), Zn at 1.95 Å (4 O), Zn at 1.98 Å (5 O), Zn at 2.39 Å (5 O)", "moved_from_there_Å": 0.1, "in_the_perfect_film_in_r²SCAN": {"C_Q_MHz": -3.57, "η": 0.9}, "C_Q_MHz": {"r²SCAN": -2.99, "LAK": -2.83, "HSE06": -3.13}, "η": {"r²SCAN": 0.57, "LAK": 0.55, "HSE06": 0.55}}, {"nucleus": "⁶⁷Zn of atom 54", "is": "the nearest metal to an H on metal", "neighbours": "O at 1.97, 1.99, 2.27 and 2.29 Å; H at 1.64 Å; nearest metal Ga at 2.87 Å", "from_the_defect_Å": 1.64, "in_the_perfect_film": "O at 1.92, 2.00, 2.13, 2.19 and 2.39 Å; nearest metal Ga at 2.83 Å", "moved_from_there_Å": 0.74, "in_the_perfect_film_in_r²SCAN": {"C_Q_MHz": -26.9, "η": 0.13}, "C_Q_MHz": {"r²SCAN": -20.9, "LAK": -21.2, "HSE06": 21.4}, "η": {"r²SCAN": 0.96, "LAK": 0.99, "HSE06": 1.0}}], "other_atoms_within_4_Å": {"columns": "the atom (and its neighbours), its distance from the defect in Å, C_Q in MHz in the perfect film in r²SCAN, the same here in r²SCAN, LAK and HSE06, and η here in r²SCAN", "rows": ["Zn 71 (3 O and 1 H, was 4 O) 1.71 32.1 -19.8 -19.9 -20.3 0.37", "O 104 (InZn3, was InZn2) 2.58 3.82 2.52 2.37 2.67 0.71", "O 83 (In2Zn2) 2.64 -1.09 -1.70 -1.66 -1.71 0.46", "O 97 (GaZn2) 2.70 4.74 4.28 4.02 4.45 0.15", "In 10 (5 O) 2.90 254 200 198 210 0.55", "O 128 (Zn4) 2.90 2.23 1.98 1.78 2.09 0.78", "In 8 (5 O) 2.92 -281 -258 -256 -273 0.50", "O 149 (InZn3) 3.01 -1.95 -2.05 -1.94 -2.19 0.83", "Zn 49 (4 O) 3.01 14.2 15.1 15.6 15.5 0.60", "Zn 41 (4 O) 3.08 -10.2 -10.6 -10.7 -11.0 0.65", "O 112 (In2Zn2) 3.09 2.22 -2.49 -2.46 -2.47 0.82", "O 140 (InGaZn2) 3.11 1.53 2.16 2.05 2.31 0.81", "O 138 (In2Zn2) 3.14 3.37 3.51 3.19 3.71 0.50", "O 119 (InGaZn2) 3.21 2.89 1.88 1.70 2.04 0.58", "Zn 37 (5 O) 3.33 -11.9 -8.4 -8.6 -8.8 0.28", "Zn 24 (4 O) 3.92 -15.4 -18.8 -19.1 -19.8 0.43", "Ga 23 (4 O) 3.97 12.1 11.4 11.5 12.1 0.49", "O 86 (In3) 3.98 3.88 3.96 3.64 4.23 0.45", "Zn 66 (4 O) 4.00 46.3 43.3 44.0 43.9 0.21"]}, "run_times": ["r²SCAN ground state, with core levels and field gradients, in VASP, 2 runs (156 to 157 atoms): 429 to 602 s each on 16 vCPUs (AMD EPYC).", "LAK ground state, with core levels and field gradients, in VASP (157 atoms): 647 s on 16 vCPUs (Intel Xeon).", "HSE06 ground state, with core levels and field gradients, in VASP (157 atoms): 2,588 s on 16 vCPUs (AMD EPYC)."]}